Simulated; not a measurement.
{"formula": "LaCuNb2O7Br", "space_group": "P4/mmm", "property": "altermagnetism and spin splitting", "method": {"name": "r²SCAN+U (U = 3 eV on Cu)", "program": "dft", "known_error": "Its classing of a given order agreed with a second analysis for all 137 antiferromagnets in our tests, so it is as sure as the calculated order and structure."}, "notes": ["In the calculated order, spins are opposed in half of the Cu–Cu pairs at 3.89 Å and in all at 5.51 Å. The real crystal's pattern can be another.", "The remaining notes are on the crystal's structure and ground state.", "A real form can lie above another if it is made at high pressure or temperature. DFT can also misrank two forms, as r²SCAN puts rutile above anatase, and hcp Co above bcc.", "In our tests on ten oxides and oxychlorides of divalent Cu, the gap in r²SCAN with a U missed measured ones by 0.4 eV on average, and was from 1.0 too narrow to 0.4 too wide.", "r²SCAN+U can choose the wrong magnetic order, or give one to a crystal that really has none."], "caution": "The crystal's structure or ground state is in some doubt; see the notes after the results.", "values": {"is_altermagnet": false, "largest_spin_moment_within_a_sphere_μB": 0.63}, "measured": ["Measured on CuBrLaNb2O7 (phase not stated): ordered moment 0.6 μB (for Cu, neutron diffraction)."], "structure": {"cell": {"a": 3.893, "c": 11.735}, "sites": [["La", "1a", 0, 0, 0], ["Cu", "1d", 0.5, 0.5, 0.5], ["Nb", "2h", 0.5, 0.5, 0.1913], ["O", "1c", 0.5, 0.5, 0], ["O", "2h", 0.5, 0.5, 0.3427], ["O", "4i", 0, 0.5, 0.155], ["Br", "1b", 0, 0, 0.5]], "relaxed_in": "r²SCAN+U (U = 3 eV on Cu)", "starting_structure": "a calculated one from the Materials Project"}, "ground_state": {"method": "r²SCAN+U", "program": "dft", "energy_above_hull_meV_per_atom": 38, "magnetic_order": "antiferromagnetic"}, "notes_on_the_results": {"notes": ["It isn't an altermagnet, since a translation takes one spin's atoms to the other's, which makes the two spins' bands the same at every k-point. None of the orders that were searched is one.", "The remaining notes are on the crystal's structure and ground state.", "Another structure of this formula, one from the Materials Project in space group Pbam, lies 9 meV per atom below the crystal."]}}